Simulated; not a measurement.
{"material": "amorphous SiO₂/largely crystalline HfO₂ with an oxide layer of La", "family": "dipole layers between amorphous silica and largely crystalline hafnia", "design": {"dopant": "La", "codopant": null, "share": 50}, "added_cations_1e14_per_cm2": {"La": 7.26}, "method": "Learned potentials made this structure. NEP89 quenched the two films, and PET-MAD relaxed them, and then, with every mass set to 25 u, melted the middle of the stack at 5000 K, held it at 3200 K for 4.5 ps, cooled it to 1400 K in 9 ps and then to 100 K, and relaxed it. r²SCAN in our DFT code at 500 eV (PAW, Γ point, dipole correction) then relaxed it for up to 12 steps, towards 0.12 eV/Å. Atoms tagged 0 stayed where the potentials put them, and those tagged 2 moved as one body. The undoped stacks' and crystalline oxides' values were calculated beforehand in our DFT code, with the same PAW files. A threshold shift is the vacuum step of a blank, which is the same stack with a layer of HfO₂, less this stack's. Each film's order is measured by the strongest Bragg peak of its outermost 12 cations, which is 1 in a perfect crystal. With only that many atoms, even a glass has a sizeable peak by chance. They are mostly atoms that are held during the melt, so either film can be less ordered nearer the layer. A cell counts only if a chain of bonds to oxygen joins the silica to the hafnia. By our own rule, a bond is within 1.25 times the sum of two covalent radii, or 3.1 Å for Ag, Cd, Hg, Tl, Pb, Bi and Po. This test wasn't applied to the blank's cells, or to those of the check against measurements.", "check_against_measurements": {"summary": "This method missed its check against measured shifts twice. At first, against the stack with no layer, only three of La, Al, Y, Mg and Sc had the right sign, where four were asked. The blank was brought in after that, and Ti, Ta, Sr and three lanthanides were tried, the last with Y standing in for them in the melt. Differences between layers were then 0.32 V off (root mean square), where 0.25 was allowed and predicting no change gives 0.44. Against the blank, ten of the 11 shifts were too negative, and two of the three measured as positive weren't reproduced. The most negative shift was about twice the largest reported for it, and for the four new elements with negative measured shifts, differences were no better than predicting none. So the check supports a large change's direction, and not its size. Most measured doses are unknown, and two values are inferred from abstracts. The other elements, and the gap, thickness and energy, are unchecked.", "properties": {"threshold shift": {"bar": "missed, with differences between layers 0.32 V off, where 0.25 was allowed and predicting no change gives 0.44, and two of three measured positive shifts not reproduced", "least_change_taken_as_resolved": "0.75 V"}}}, "limits": "There is no silicon channel, gate metal or fixed charge, and the layer was put at the interface by hand. The potentials have no explicit long-range electrostatics. PET-MAD's energies favour large dipoles more than r²SCAN's do, so it probably exaggerates differences between layers. The slab's free faces can set its gap. The melt's height is fixed by an assumed volume for each oxide, which the added thickness mostly repeats.", "zero_of_the_shifts": "The blank only adds HfO₂ to HfO₂, which should shift nothing, yet its vacuum step lies 0.26 ± 0.05 V from that of the stack with no layer, for an unknown cause. So the zero of these shifts is unsure by about that much, and those from the blank were mostly more negative than the measured ones.", "cells": 127, "threshold_shift_V": {"mean": -0.573, "standard_error": 0.06}, "added_thickness_angstrom": {"mean": 2.96, "standard_error": 0.019}, "slab_gap_r2SCAN_plus_HSE06_opening_eV": {"mean": 4.994, "standard_error": 0.048}, "energy_per_cation_from_crystalline_oxide_eV": {"mean": -0.531, "standard_error": 0.032}, "single_cells_shifts_V": [1.26, -0.39, -0.78, -0.56, -0.82, -0.28, -0.59, -0.96, -0.18, -0.46, -0.48, -1.0, -0.01, 0.06, -0.36, -0.32, -0.77, 0.55, -0.49, -0.36, -0.7, -1.01, -0.36, -0.18, -0.01, -1.65, -0.9, -1.79, -0.16, -0.37, -1.25, -1.63, -0.06, 0.28, 0.16, -2.08, -1.8, -1.44, -0.18, -0.53, -1.42, -0.74, -0.77, -1.04, -0.45, -0.98, 0.58, -1.46, 0.51, -1.03, -1.05, 0.32, -0.94, -0.55, -0.13, -0.36, -0.83, -1.11, -0.62, -0.46, -0.28, 0.41, -1.18, -1.14, -1.22, -0.6, -0.72, -1.83, -0.82, -0.23, 0.54, 0.06, 0.27, -1.87, -0.14, -1.26, 0.12, -1.1, 0.38, -1.49, -0.38, -0.59, 0.13, -0.77, -1.04, -0.74, -0.58, -0.99, -1.74, -1.17, -0.1, 1.01, -0.17, 0.68, -1.88, -0.68, 0.01, 0.61, -0.8, -1.45, -1.42, -0.39, -0.42, -0.09, -0.26, -0.15, -0.37, -0.97, -1.45, -0.25, 0.43, -1.5, -0.38, 0.8, -1.04, -1.72, -0.66, -1.12, -0.02, 1.01, -0.65, -0.45, -1.02, -0.71, -0.94, -0.23, -0.87], "report": "Means over 127 cells, each ± its standard error. Of its oxygens, 46% also bind Si and 58% Hf. Its depths have a standard deviation of 2.1 Å.\nAgainst the stack with no layer, Si–O–Si bridges change by −2.8 ± 0.2 a cell, and oxygens on just one Si by +5.6 ± 0.4. Against the blank, whose HfO₂ itself opens about two bridges, they change by −0.7 ± 0.2 and +1.5 ± 0.4.\nThe outermost cations' strongest Bragg peak has a median of 1.00 in the hafnia and 0.58 in the silica.\nThickness added to the stack with no layer: +2.96 ± 0.02 Å. The melt was held 3.01 Å taller, by an assumed 41.5 Å³ for each added cation with its oxygen, so this thickness mostly repeats an input.\nGap of the whole slab: 4.99 ± 0.05 eV, against 5.09 in the blank. It is r²SCAN's mean of 3.99 eV, plus the 1.01 eV that HSE06 adds in 4 of the cells.\nIn r²SCAN the highest filled state lies 94% on O, with 27% in the two unmelted outer layers. In r²SCAN the lowest empty state lies 42% on O, 32% on Hf, 21% on La, with 49% in the two unmelted outer layers. A state's shares are as our DFT code divides it among the atoms, and another division would give other shares.\nEnergy to take in a cation from La₂O₃ (space group 164, relaxed in r²SCAN in VASP): −0.53 ± 0.03 eV. It includes what the fast quench leaves in the glass.\nr²SCAN's root mean square force on the melted atoms was 0.18 eV/Å before it relaxed them. The largest force left in a cell has a median of 0.10 eV/Å, and is at most 2.15.", "run_times": ["melt and quench of 2 cells with the learned potential PET-MAD, 64 runs (164 atoms): 2,375 to 5,383 s each on 4 vCPUs (AMD EPYC, Intel Xeon).", "r²SCAN relaxation in our DFT code, 128 runs (164 atoms): 133 to 978 s each on 16 vCPUs (AMD EPYC, Intel Xeon).", "HSE06 single point in our DFT code, 4 runs (164 atoms): 462 to 799 s each on 16 vCPUs (AMD EPYC, Intel Xeon)."]}